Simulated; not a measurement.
{"series": "Wet etching of Si(OH)₂F–OSi(OH)₃, with 1 further water molecule", "what_changes": "the etchant", "about": "These values are gathered from the members' own records, and the series may have further members that aren't given here. A pair of members is compared in the methods that have both. The methods disagree on it if two put it in opposite orders, each by more than any stated margin, and it's otherwise too close to tell if one is within that margin. Signs are counted likewise. A percentage is null where the mean size is within the margin. Agreement between methods doesn't show that they're right.", "quantities": [{"quantity": "the free-energy barrier at 25 °C, in kJ/mol, as the largest rise from the separate reactants, their complex or an intermediate", "methods_and_checks": ["Each cluster is a free molecule, whose name gives the bond that breaks after a dash, or as atoms 1 and 2 of its SMILES, and one step's rate isn't a film's etch rate. The functionals' values are def2-TZVPD single points by PySCF 2.15.1, in SMD water unless another continuum is named, on B3LYP-D4's structures, which a learned potential proposed, and with B3LYP-D4's vibrations. Any CCSD(T) is Psi4 1.11's DLPNO, with MP2's correction to the basis limit and ωB97M-V's solvation. The separate reactants are the cluster alone, and the etchant with its waters, each at 1 mol/L but for water, which is pure. Every method's barrier is along the path whose top is the lowest found by ωB97M-V, though it may start from a minimum beside that path, and every method's highest free energy is on that same path, which needn't be the lowest by the other methods. These calculations missed their check against measurements. ωB97M-V's barriers are 13 kJ/mol (17%) off on average for molecules in water, and order 49 of 53 clearly different pairs rightly, but its differences are about as far off as the measured ones are large. Against films' etch rates it's 27 kJ/mol (30%) off for Si, Ge and their compounds, and 44 (54%) too low for metals' oxides. It orders only 24 of 35 clear pairs of films rightly, and wrongly makes nitride faster than silica in dilute HF, and Ge slower than Si in H₂O₂.", {"for": ["OH⁻", "H₃O⁺ (hydrolysis)", "F⁻", "HF₂⁻"], "about": "The continuum alone hydrates a small ion too weakly, so with few waters the separate reactants lie too high, by tens of kJ/mol where there are none, and the levels above them are too low. The barrier can still be much higher, with so little water to carry a proton or hydrate the group that leaves."}, {"for": ["OH⁻", "H₃O⁺ (hydrolysis)"], "about": "Water's own path also runs in such a bath, so a barrier above water's doesn't mean that this etchant slows the step."}], "members": [{"member": "water", "note": "Associative.", "ωB97M-V": 76.3, "PBE0-D3(BJ)": 75.9, "r²SCAN-D4": 68.4, "LC-ωPBE-D3(BJ)": 76.3, "CCSD(T)": 87.7, "ωB97M-V in C-PCM": 79.5}, {"member": "OH⁻", "note": "Associative.", "ωB97M-V": 39.4, "PBE0-D3(BJ)": 45.9, "r²SCAN-D4": 43.8, "LC-ωPBE-D3(BJ)": 40.9, "CCSD(T)": 41.8, "ωB97M-V in C-PCM": 43.0}, {"member": "H₃O⁺ (hydrolysis)", "note": "Associative.", "ωB97M-V": 88.8, "PBE0-D3(BJ)": 91.2, "r²SCAN-D4": 89.2, "LC-ωPBE-D3(BJ)": 90.7, "CCSD(T)": 95.2, "ωB97M-V in C-PCM": 87.2}, {"member": "HF", "note": "Associative.", "ωB97M-V": 54.9, "PBE0-D3(BJ)": 56.2, "r²SCAN-D4": 45.5, "LC-ωPBE-D3(BJ)": 58.4, "CCSD(T)": 63.0, "ωB97M-V in C-PCM": 61.1}, {"member": "F⁻", "note": "Associative.", "ωB97M-V": 66.8, "PBE0-D3(BJ)": 65.4, "r²SCAN-D4": 61.8, "LC-ωPBE-D3(BJ)": 69.8, "CCSD(T)": 65.6, "ωB97M-V in C-PCM": 66.5}, {"member": "HF₂⁻", "note": "Associative.", "ωB97M-V": 38.2, "PBE0-D3(BJ)": 45.8, "r²SCAN-D4": 38.2, "LC-ωPBE-D3(BJ)": 40.7, "CCSD(T)": 38.6, "ωB97M-V in C-PCM": 40.1}, {"member": "H₃PO₄", "note": "Associative.", "ωB97M-V": 51.0, "PBE0-D3(BJ)": 58.5, "LC-ωPBE-D3(BJ)": 53.8, "ωB97M-V in C-PCM": 56.5}]}, {"quantity": "the path's highest free energy above the separate reactants at 25 °C, in kJ/mol", "methods_and_checks": ["Each cluster is a free molecule, whose name gives the bond that breaks after a dash, or as atoms 1 and 2 of its SMILES, and one step's rate isn't a film's etch rate. The functionals' values are def2-TZVPD single points by PySCF 2.15.1, in SMD water unless another continuum is named, on B3LYP-D4's structures, which a learned potential proposed, and with B3LYP-D4's vibrations. Any CCSD(T) is Psi4 1.11's DLPNO, with MP2's correction to the basis limit and ωB97M-V's solvation. The separate reactants are the cluster alone, and the etchant with its waters, each at 1 mol/L but for water, which is pure. Every method's barrier is along the path whose top is the lowest found by ωB97M-V, though it may start from a minimum beside that path, and every method's highest free energy is on that same path, which needn't be the lowest by the other methods. These calculations missed their check against measurements. ωB97M-V's barriers are 13 kJ/mol (17%) off on average for molecules in water, and order 49 of 53 clearly different pairs rightly, but its differences are about as far off as the measured ones are large. Against films' etch rates it's 27 kJ/mol (30%) off for Si, Ge and their compounds, and 44 (54%) too low for metals' oxides. It orders only 24 of 35 clear pairs of films rightly, and wrongly makes nitride faster than silica in dilute HF, and Ge slower than Si in H₂O₂.", {"for": ["OH⁻", "H₃O⁺ (hydrolysis)", "F⁻", "HF₂⁻"], "about": "The continuum alone hydrates a small ion too weakly, so with few waters the separate reactants lie too high, by tens of kJ/mol where there are none, and the levels above them are too low. The barrier can still be much higher, with so little water to carry a proton or hydrate the group that leaves."}, {"for": ["OH⁻", "H₃O⁺ (hydrolysis)"], "about": "Water's own path also runs in such a bath, so a barrier above water's doesn't mean that this etchant slows the step."}], "members": [{"member": "water", "ωB97M-V": 76.3, "PBE0-D3(BJ)": 74.1, "r²SCAN-D4": 65.8, "LC-ωPBE-D3(BJ)": 76.3, "CCSD(T)": 87.7, "ωB97M-V in C-PCM": 79.5}, {"member": "OH⁻", "ωB97M-V": -23.0, "PBE0-D3(BJ)": -21.3, "r²SCAN-D4": -25.9, "LC-ωPBE-D3(BJ)": -18.4, "CCSD(T)": -20.0, "ωB97M-V in C-PCM": -37.8}, {"member": "H₃O⁺ (hydrolysis)", "ωB97M-V": 88.8, "PBE0-D3(BJ)": 91.2, "r²SCAN-D4": 89.2, "LC-ωPBE-D3(BJ)": 90.7, "CCSD(T)": 95.2, "ωB97M-V in C-PCM": 87.2}, {"member": "HF", "ωB97M-V": 54.9, "PBE0-D3(BJ)": 56.2, "r²SCAN-D4": 45.5, "LC-ωPBE-D3(BJ)": 58.4, "CCSD(T)": 63.0, "ωB97M-V in C-PCM": 61.1}, {"member": "F⁻", "ωB97M-V": 18.4, "PBE0-D3(BJ)": 20.9, "r²SCAN-D4": 9.7, "LC-ωPBE-D3(BJ)": 30.7, "CCSD(T)": 17.6, "ωB97M-V in C-PCM": 17.7}, {"member": "HF₂⁻", "ωB97M-V": 29.1, "PBE0-D3(BJ)": 31.7, "r²SCAN-D4": 18.6, "LC-ωPBE-D3(BJ)": 38.3, "CCSD(T)": 31.8, "ωB97M-V in C-PCM": 28.8}, {"member": "H₃PO₄", "ωB97M-V": 51.0, "PBE0-D3(BJ)": 52.2, "LC-ωPBE-D3(BJ)": 53.8, "ωB97M-V in C-PCM": 52.2}]}, {"quantity": "the free energy of the whole reaction with the neutral reagent, between separate molecules with no explicit water at 25 °C, in kJ/mol", "methods_and_checks": ["Each cluster is a free molecule, whose name gives the bond that breaks after a dash, or as atoms 1 and 2 of its SMILES, and one step's rate isn't a film's etch rate. The functionals' values are def2-TZVPD single points by PySCF 2.15.1, in SMD water unless another continuum is named, on B3LYP-D4's structures, which a learned potential proposed, and with B3LYP-D4's vibrations. Any CCSD(T) is Psi4 1.11's DLPNO, with MP2's correction to the basis limit and ωB97M-V's solvation. The separate reactants are the cluster alone, and the etchant with its waters, each at 1 mol/L but for water, which is pure.", "Against eight measured equilibria, ωB97M-V's net reactions are 28 kJ/mol (109%) too favourable for the four in which HF replaces a borate's OH, and 6 (47%) off on average for the rest.", {"for": ["HF"], "about": "Against the NBS tables (Wagman et al., J. Phys. Chem. Ref. Data 11, Suppl. 2, 1982), ωB97M-V in SMD hydrates a lone HF 14 kJ/mol (43%) too weakly, and a water 4 kJ/mol (16%) too strongly, which by itself makes the side with HF too high."}], "members": [{"member": "water", "ωB97M-V": 1.9, "PBE0-D3(BJ)": 2.2, "r²SCAN-D4": 1.5, "LC-ωPBE-D3(BJ)": 3.6, "CCSD(T)": 3.9, "ωB97M-V in C-PCM": 2.9}, {"member": "HF", "ωB97M-V": -26.9, "PBE0-D3(BJ)": -25.4, "r²SCAN-D4": -29.9, "LC-ωPBE-D3(BJ)": -23.7, "CCSD(T)": -26.3, "ωB97M-V in C-PCM": -23.3}, {"member": "H₃PO₄", "ωB97M-V": 15.3, "PBE0-D3(BJ)": 15.3, "r²SCAN-D4": 15.9, "LC-ωPBE-D3(BJ)": 15.0, "CCSD(T)": 15.6, "ωB97M-V in C-PCM": 17.3}], "agreement": {"margin": 4.0, "all methods": {"on_each_member's_sign": {"agree": 2, "disagree": 0, "too_close_to_tell": 1}, "on_each_pair's_order": {"agree": 3, "disagree": 0}}, "PBE0-D3(BJ) against ωB97M-V": {"on_each_member's_sign": {"agree": 2, "disagree": 0, "too_close_to_tell": 1}, "on_each_pair's_order": {"agree": 3, "disagree": 0}, "mean_difference": 0.6, "mean_absolute_difference_as_percent_of_the_mean_size": 4.1, "mean_absolute_difference_in_changes_between_members_as_percent_of_their_mean_size": 3.6}, "r²SCAN-D4 against ωB97M-V": {"on_each_member's_sign": {"agree": 2, "disagree": 0, "too_close_to_tell": 1}, "on_each_pair's_order": {"agree": 3, "disagree": 0}, "mean_difference": -0.933, "mean_absolute_difference_as_percent_of_the_mean_size": 9.1, "mean_absolute_difference_in_changes_between_members_as_percent_of_their_mean_size": 8.5}, "LC-ωPBE-D3(BJ) against ωB97M-V": {"on_each_member's_sign": {"agree": 2, "disagree": 0, "too_close_to_tell": 1}, "on_each_pair's_order": {"agree": 3, "disagree": 0}, "mean_difference": 1.53, "mean_absolute_difference_as_percent_of_the_mean_size": 11.8, "mean_absolute_difference_in_changes_between_members_as_percent_of_their_mean_size": 8.3}, "CCSD(T) against ωB97M-V": {"on_each_member's_sign": {"agree": 2, "disagree": 0, "too_close_to_tell": 1}, "on_each_pair's_order": {"agree": 3, "disagree": 0}, "mean_difference": 0.967, "mean_absolute_difference_as_percent_of_the_mean_size": 6.6, "mean_absolute_difference_in_changes_between_members_as_percent_of_their_mean_size": 4.0}, "ωB97M-V in C-PCM against ωB97M-V": {"on_each_member's_sign": {"agree": 2, "disagree": 0, "too_close_to_tell": 1}, "on_each_pair's_order": {"agree": 3, "disagree": 0}, "mean_difference": 2.2, "mean_absolute_difference_as_percent_of_the_mean_size": 15.0, "mean_absolute_difference_in_changes_between_members_as_percent_of_their_mean_size": 6.2}}}]}